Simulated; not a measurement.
{"formula": "Li2MgSbS4", "space_group": "Imma", "property": "optical response and colour of a metal", "method": {"name": "r²SCAN", "program": "dft", "known_error": "In our tests on 21 metals, its reflectance near 633 nm missed the measured one by 4 percentage points in the median, but by 19 to 28 in copper, TiN and AuAl₂, and in an earlier test by 38 in VN."}, "notes": ["The spectrum is that of independent particles, without local fields or spin–orbit coupling. The free electrons' damping isn't calculated, but taken as 0.1 eV. The transitions between bands are smeared by 0.1 eV, and their lifetimes, which would smooth peaks and dips, are left out.", "A reflectance is a flat surface's at normal incidence, and the colour is that of its mirror reflection in daylight. They and ε are means over polarisations. The film is free-standing and has that mean ε, and the sunlight is AM1.5G. The sphere is far smaller than the wavelength, and a value for a range is a mean over photon energy.", "The lowest plasmon is taken as the first energy at which ε₁ rises through zero with an ε₂ under 2, or under 5 if that zero is sharp. The strongest peak of energy loss can lie far higher."], "values": {"unscreened_plasma_energy_of_free_electrons_eV": 2.43, "least_unscreened_plasma_energy_over_polarisations_eV": 2.31, "polarisation_of_plasmon_and_onset": "none, as they are those of the mean ε", "lowest_plasmon_eV": 0.91, "interband_onset_eV": null, "width_of_clear_window_above_plasmon_eV": 0.57, "reflectance_percent": {"450 nm": 25, "550 nm": 23, "633 nm": 21, "650 nm": 21}, "permittivity_at_633_nm": {"ε1": 7.0, "ε2": 1.5}, "interband_ε2": {"0.5 eV": 2.0, "0.75 eV": 0.12, "1 eV": 0.06, "1.25 eV": 0.6, "1.5 eV": 1.0, "2 eV": 1.5, "3 eV": 2.8, "5 eV": 11}, "colour_CIELAB": {"L*": 55, "a*": -2, "b*": -2, "C*": 3}, "sunlight_absorbed_by_an_opaque_piece_percent": 75, "daylight_through_a_10_nm_film_percent": 73, "width_of_hyperbolic_range_eV": 0.0, "absorption_of_a_small_sphere_in_water_um2_per_um3": {"400 to 700 nm": 5.0, "700 to 1350 nm": 2.4}, "mean_interband_ε2_from_800_to_2500_nm": 0.52}, "structure": {"cell": {"a": 7.426, "b": 7.47, "c": 10.552}, "sites": [["Li", "4a", 0, 0, 0], ["Li", "4c", 0.25, 0.25, 0.25], ["Mg", "4b", 0, 0, 0.5], ["Sb", "4d", 0.25, 0.25, 0.75], ["S", "8h", 0, 0.0025, 0.2528], ["S", "8i", 0.2441, 0.25, 0.5049]], "relaxed_in": "r²SCAN", "starting_structure": "a calculated one from the Alexandria database"}, "ground_state": {"method": "r²SCAN", "program": "dft", "energy_above_hull_meV_per_atom": 51, "magnetic_order": "none"}, "notes_on_the_results": {"notes": ["The free electrons' plasma energy is 2.43 eV (2.5 along a, 2.3 along b and 2.5 along c). With the transitions between bands, the lowest plasmon lies at 0.91 eV, where the mean ε₁ rises through zero and ε₂, with the free electrons' part, is 0.78. By axis, the lowest plasmons are: 0.95 eV along a, 0.86 eV along b and 0.92 eV along c.", "Up to 8 eV, the mean ε₂ of the transitions between bands has a local peak of 11 at 5.0 eV. It is already over 1 at 0.3 eV, the lowest energy that is looked at, so no onset is given. But it falls under 1 higher up. Counting only energies below 5 eV, it stays there longest from 0.58 eV, and that stretch ends at 1.48 eV. It stays under 1 from the plasmon up to 1.48 eV, which is a clear window of 0.57 eV.", "Between 0.5 and 5 eV, a small sphere of it in water absorbs with its most prominent peak at 0.79 eV, where its cross-section for each volume is 50 μm² per μm³ and ε is −3.7 + 1.2i for the polarisation that absorbs most. The sphere's plasmon needs ε₁ near −3.5 and a small ε₂.", "From 5.34 eV to 5.64 eV, ε₁ is negative for one polarisation and positive for another, and that is the widest of several such stretches. But to count as hyperbolic it has to be larger in size than ε₂ in both, and no such range is 0.05 eV wide. Within that stretch it comes nearest at 5.44 eV, where ε is 1.2 + 6.7i along a, −0.33 + 10i along b and 2.2 + 11i along c."]}, "run_times": {"this_property": ["r²SCAN single point with independent-particle optics (16 atoms, 192 k-points, 96-point k-mesh for the optics, 142 bands, k·p interpolation between the k-points): 2.0 min on 4 vCPUs (Intel Xeon)."]}}